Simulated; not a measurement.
{"formula": "NaAg(CN)2", "space_group": "C2/c", "property": "refractive index and optical absorption", "method": {"name": "r²SCAN by independent particles, moved to HSE06's gap, without excitons, local fields, phonons or spin–orbit coupling", "program": "dft", "known_error": "In our tests on 54 crystals with direct gaps over 1.2 eV, it missed the refractive index measured below the gap by 3% on average, while Abbe numbers were about a quarter too high, and absorption near the edge was often only half the measured."}, "notes": ["Local fields, which are strong in a molecule or a molecular ion, would lower the index most along its bonds, and can halve the birefringence.", "The onsets share the error of HSE06's gap. In our tests on 80 compounds of Cu or Ag, HSE06 missed the measured gap by 0.35 eV on average, and was usually too narrow.", "Coordinates of k are in the reciprocal axes of the conventional cell.", "The remaining notes are on the crystal's structure and ground state.", "The gap in r²SCAN is typically 20 to 30% too narrow, by our tests."], "caution": "The crystal's structure or ground state is in some doubt; see the notes after the results.", "values": {"refractive_index_at_long_wavelengths": 1.77, "electronic_permittivity": 3.13, "refractive_index_at_589_nm": 1.83, "refractive_index_at_589_nm_by_polarisation": {"at 6° from a": 1.76, "along b": 1.77, "nearly perpendicular to the ab plane": 1.95}, "birefringence_at_long_wavelengths": 0.22, "birefringence_at_589_nm": 0.195, "abbe_number": 17, "onset_of_direct_absorption_at_1_per_μm_eV": 3.9, "onset_above_band_gap_eV": 0.2, "onset_of_direct_absorption_at_10_per_μm_eV": 3.96, "direct_absorption_at_589_nm_per_μm": 0, "efficiency_of_an_ideal_solar_cell_0.5_μm_thick_by_direct_absorption_percent": 0.1}, "structure": {"cell": {"a": 6.307, "b": 3.614, "c": 18.073, "beta": 86.91}, "sites": [["Na", "4e", 0, 0.642, 0.25], ["Ag", "4c", 0.25, 0.25, 0], ["C", "8f", 0.2031, 0.1758, 0.1113], ["N", "8f", 0.1781, 0.1378, 0.175]], "relaxed_in": "r²SCAN", "starting_structure": "a measured one from the Crystallography Open Database"}, "ground_state": {"method": "r²SCAN", "program": "dft", "energy_above_hull_meV_per_atom": 230, "magnetic_order": "none"}, "notes_on_the_results": {"notes": ["Every transition is moved up by 0.90 eV, which makes the least direct gap 3.89 eV, as in HSE06. The band gap in HSE06 is 3.71 eV, and without phonons nothing is absorbed between the two.", "The transition across r²SCAN's least direct gap, at the zone-boundary point k = (0.5, 0.5, 0.5), is forbidden or nearly so: its Kane energy 2|p|²/m is under 0.01 eV. The first transition at that point whose mean Kane energy is 1 eV or more lies 0.04 eV higher. But absorption is strong just above that gap, so the transition across the least direct gap doesn't describe the edge.", "Some polarisation reaches 1 per μm at 3.90 eV, and at 5.94 eV all of them do, a spread of 2.04 eV. The first polarisation lies along b and the last nearly perpendicular to the ab plane, 90° apart.", "Up to 11 eV, the mean ε₂, smoothed by 0.1 eV, has peaks of 3.2 at 4.2 eV, 2.4 at 6.7 eV, 5.3 at 8.8 eV and 3.8 at 10.1 eV.", "The remaining notes are on the crystal's structure and ground state.", "The crystal's relaxation moved far from the starting structure."]}, "run_times": {"this_property": ["HSE06 single point with band energies (12 atoms, 60 k-points, bands at 3 k-points): 17 s on 16 vCPUs (AMD EPYC).", "r²SCAN single point with independent-particle optics (12 atoms, 96 k-points, 48-point k-mesh for the optics, 88 bands, k·p interpolation between the k-points): 45 s on 4 vCPUs (AMD EPYC).", "r²SCAN single point with independent-particle optics (12 atoms, 96 k-points, 1 k-point for the optics, 21 empty bands): 15 s on 4 vCPUs (AMD EPYC).", "Together these used 8.5 vCPU-minutes."]}}